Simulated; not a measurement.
{"formula": "TiGeTe6", "space_group": "C2/m", "property": "point defect", "of": {"defect": "O on Te's site", "site": ["Te", "4i", 0.3746, 0, 0.5361]}, "method": {"name": "r²SCAN+rVV10 supercell at one k-point, searched from several starting structures in PBEsol, corrected for its size, and set against HSE06's band edges", "program": "VASP 6.6.1, with our DFT code for the band edges and the permittivity, and pydefect 0.10.1 for the correction"}, "notes": ["O₂ is taken as no richer than at 1000 K and 1 bar, and all else is at 0 K.", "An electron that might trap itself beside it wasn't sought. Only the nearest neighbours are listed, so longer bonds may be left out."], "caution": "Some of these results are doubtful; see the notes after them.", "values": {"host_band_gap_eV": 0.56, "stable_charges": [0], "transition_levels": [], "formation_energy_with_fermi_level_at_valence_band_top_eV": {"0": 2.29, "-2": 3.5}, "formation_energy_with_fermi_level_in_mid_gap_eV": 2.29, "growth_for_these_energies": {"favours_the_defect": "most", "chemical_potentials_from_elements_at_0_K_eV": {"O": -3.77, "Te": 0.0}, "in_equilibrium_with": ["elemental Te", "solid GeTe from Alexandria", "solid TiO₂ from the Materials Project"]}}, "structure": {"cell": {"a": 14.289, "b": 3.916, "c": 17.631, "beta": 104.96}, "sites": [["Ti", "4i", 0.2357, 0, 0.2598], ["Ge", "4i", 0.2203, 0, 0.4066], ["Te", "4i", 0.0893, 0, 0.1163], ["Te", "4i", 0.1281, 0, 0.6545], ["Te", "4i", 0.1831, 0, 0.8202], ["Te", "4i", 0.3456, 0, 0.9812], ["Te", "4i", 0.3746, 0, 0.5361], ["Te", "4i", 0.4149, 0, 0.7459]], "relaxed_in": "r²SCAN+rVV10", "starting_structure": "a calculated one from the Materials Project"}, "ground_state": {"method": "r²SCAN+rVV10", "program": "our DFT code", "energy_above_hull_meV_per_atom": 0, "magnetic_order": "none"}, "notes_on_the_results": {"notes": ["Charges from +2 to −2 were calculated, in a supercell of 80 atoms whose images lie 12.1 Å apart. There, at one mean-value k-point, away from Γ, VASP relaxed 18 defect structures with PBEsol, and then, with r²SCAN+rVV10, the best at each charge that the defect held. A relaxation stops, often at its first step in the second functional, once it is predicted to gain under 4 meV more in the first or 8 meV in the second, and that gain is counted. One that runs out of steps may have up to 50 meV left. The size correction (after Kumagai and Oba) uses a static permittivity of 9 to 66 by axis, from our DFT code's perturbation theory with r²SCAN. That functional gives this crystal a direct gap of only 0.53 eV, so the permittivity is a rough one, from a coarse k-mesh that avoids the points of high symmetry. Of three sites it is on the one that is lowest at a charge of 0, by 0.51 and 1.30 eV in PBEsol. Its other charges were started only there, and on another site its levels may differ. Of the six sites that Te has, only three were calculated.", "Aligned by the mean electrostatic potential, HSE06's valence-band top lies 0.06 eV below r²SCAN+rVV10's, and its conduction-band bottom 0.12 eV above r²SCAN+rVV10's, whose gap is 0.38 eV with the supercell's settings. These values leave out spin–orbit coupling, which narrows the ground state's gap by 0.05 eV. Unless it is said below, a deep level stays put while those edges move, so its depth changes by that edge's shift.", "The defect is neutral at every Fermi level, with no level in the gap. No negative state was found to be stable in the gap (though the crossing (0/−2) lies only 0.04 eV inside the conduction band).", "At a charge of 0, it has 3 Ge at 2.01 Å, where Te had 3 Ge at 2.73 Å, and lies 1.1 Å off the site.", "The remaining notes are on the crystal's structure and ground state.", "In r²SCAN+rVV10, a gap as narrow as this crystal's is often half the real one, or less."], "on_the_method": {"known_error": "This sort of defect wasn't checked systematically, but donors' levels deeper than 0.1 eV were 0.4 eV from measured ones on average, and anion vacancies' 0.6 eV; formation energies were 0.5 eV off for Schottky and Frenkel pairs, nearly all in halides, and a like calculation of neutral oxygen vacancies was 0.8 eV off."}}, "run_times": {"this_property": ["Our DFT code, r²SCAN single point (16 atoms, 24 k-points): 12 s on 4 vCPUs (AMD EPYC).", "Our DFT code, r²SCAN single point (16 atoms, 90 k-points): 7 s on 16 vCPUs (AMD EPYC).", "Our DFT code, r²SCAN single point with band energies, 4 runs (16 atoms, 60 k-points): from 11 s (bands at 11 k-points) to 37 s (bands at 88 k-points) on 16 vCPUs (AMD EPYC), summing to 91 s.", "Our DFT code, HSE06 single point with band energies (16 atoms, 40 k-points, bands at 9 k-points): 6.9 min on 32 vCPUs (AMD EPYC).", "Our DFT code, HSE06 single point (16 atoms, 40 k-points): 4.3 min on 32 vCPUs (AMD EPYC).", "Our DFT code, r²SCAN single point with band energies (16 atoms, 48 k-points, bands at 4 k-points): 25 s on 4 vCPUs (AMD EPYC).", "Our DFT code, r²SCAN DFPT permittivity and Born charges with their ground state (16 atoms, 24 k-points): 7.0 min on 16 vCPUs (AMD EPYC).", "Our DFT code, r²SCAN DFPT Γ-point phonons with their ground state (16 atoms, 24 k-points): 36 min on 16 vCPUs (AMD EPYC).", "pydefect, finite-size charge corrections, 14 runs: 2 to 4 s each on 4 vCPUs (AMD EPYC), summing to 40 s.", "Its runs, timed or not, include those on the perfect crystal, and any on an element, but not those behind its hull of competing phases."]}}